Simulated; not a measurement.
{"fragment": "AlCl2I", "formula": "AlCl2I", "face": "Al₃Ta(110)", "about": "Part of a network of reactions for the thermal atomic layer deposition of Al3Ta on itself. The slab was cut from the crystal at rev-vdW-DF2's lattice (a = 3.846, c = 8.550 Å), and is 8.1 Å thick, with its lowest 57% of atoms held and Al outermost. In rev-vdW-DF2 it had the lowest surface energy of 23 endings of 9 low-index faces that aren't polar, each in its smallest cell, at chemical potentials midway between those of the film's equilibria with its two neighbouring solids. In rev-vdW-DF2's tests of this slab with Cl, CO and an adatom, a finer k-mesh than the energies' moved an energy of adsorption by up to 0.01 eV (0.7%), a wider cell (where the site was the same) by 0.01 eV (0.6%), and more held layers by 0.04 eV (2.3%), where the percentages are of those energies' mean size.", "method": "Plane-wave PAW DFT. rev-vdW-DF2 made the structures and vibrations, from starts that learned potentials proposed, and r²SCAN+rVV10, optB88-vdW and RPBE are single points on those structures. optB88-vdW is close kin to rev-vdW-DF2, so their agreement shows little, and RPBE has no dispersion, so it binds large fragments too weakly. A star marks what is adsorbed. Each fragment is alone in its cell on a clean face, where a film that grows is crowded and rough. Energies are electronic, with no zero-point energy unless they say so. The slab is Al66Ta18, with its lowest 48 atoms held, in a cell of 1.40 nm² by 25 Å, with a dipole correction. Its k-mesh is 2×2 shifted for structures and 3×3 for energies, which are extrapolated from a Gaussian smearing of 0.2 eV. Each energy had a search for lower electronic states. rev-vdW-DF2's also tested for a magnet, and the other methods have spin only where it found one. Free molecules and solids were relaxed in rev-vdW-DF2 too, in cells and meshes of their own, and each method has one cutoff for them and the slab. Atoms count as bonded within 1.22 times the sum of their covalent radii plus 0.1 Å, and hollows of different stacking aren't told apart. Wavenumbers are with the slab held still, so by the reduced mass the stretch of a bond to one of its atoms is too low, by up to about half where that atom is much the lighter.", "search": "The learned potential PET-MAD relaxed 112 starts, which were made by docking it at random sites. It then tried 64 changes to the lowest. Another learned potential relaxed 144 more starts. DFT relaxed 4 of the proposed structures.", "known_errors": ["Against 9 binding energies of H, O and small molecules on Ru, Rh and Ir, derived from measurements, the mean absolute error was 0.33 eV (29% of the mean size) in rev-vdW-DF2, 0.49 (43%) in r²SCAN+rVV10, 0.33 (29%) in optB88-vdW and 0.29 (25%) in RPBE. In rev-vdW-DF2, all of them were too strong. RPBE's error is mostly that of NH₃ and two alkanes, which it binds too weakly or not at all. In rev-vdW-DF2, 7 differences between them of over 0.2 eV (0.61 on average) were 25% off, and 100% had the right sign. So rev-vdW-DF2 missed our pass mark (0.2 eV and 25%, with differences under 50% off and 85% right in sign). Trends between faces are barely tested. No measured case had a halogen, a precursor or a large ligand, or was on Mo or a compound.", "In all 26 whole reactions that were checked against tabulated enthalpies (of metal halides, carbonyls and RuO₄), all four methods put the way from the gaseous precursor to the film too far uphill, by a mean 1.6 to 1.9 eV a molecule (47% to 57% of the mean size). Their spread doesn't show this error, and how it's shared among the steps is unknown.", "A random 75 early fragments were searched again, about three times as hard and from another seed. In rev-vdW-DF2 that found a state over 0.1 eV lower (3% of a mean formation energy) in 6 of them, by at most 0.8 eV. The larger ones among them had had about 50 to 65 starts on PET-MAD, where later ones have 112."], "first_starts_that_became_something_else_on_PET-MAD": {"AlCl2* + I*": 6, "AlClI* + Cl*": 2}, "adsorption_energy_eV": {"reaction": "AlCl2I(g) → AlCl2I*", "rev-vdW-DF2": -2.44, "r²SCAN+rVV10": -2.55, "optB88-vdW": -2.42, "RPBE": -1.49, "range": "1.06 eV, 48% of their mean size (0.13 eV without RPBE)", "signs": "agree"}, "formation_energy_eV": {"reaction": "Al(solid) + 2 HCl(g) + HI(g) → AlCl2I* + 1.5 H2(g)", "rev-vdW-DF2": -5.34, "r²SCAN+rVV10": -5.57, "optB88-vdW": -5.59, "RPBE": -4.3, "range": "1.29 eV, 25% of their mean size (0.25 eV without RPBE)", "signs": "agree"}, "desorption": {"about": "Whole, by detailed balance with an ideal gas, assuming that every collision sticks with no barrier, on 15 sites a nm². It may react sooner. The adsorbate's atoms vibrate harmonically on a rigid slab, with imaginary modes and those under 50 cm⁻¹ raised to that, which understates the entropy of what is loosely bound.", "°C": [200, 300, 400], "rev-vdW-DF2_zero_point_change_on_adsorbing_eV": 0.01, "free_energy_of_adsorption_at_10_Pa_eV": {"rev-vdW-DF2": [-1.09, -0.82, -0.55], "r²SCAN+rVV10": [-1.2, -0.93, -0.66], "optB88-vdW": [-1.07, -0.8, -0.53], "RPBE": [-0.14, 0.13, 0.4]}, "log10_rate_constant_per_s": {"rev-vdW-DF2": [-7.9, -3.5, -0.5], "r²SCAN+rVV10": [-9.0, -4.5, -1.3], "optB88-vdW": [-7.6, -3.3, -0.3], "RPBE": [2.3, 4.9, 6.6], "range": [11.3, 9.4, 7.9], "range_without_RPBE": [1.4, 1.2, 1.0]}}, "in_rev-vdW-DF2": {"bonded": "Al to 4 Al and 1 Ta; Cl to 1 Al (×2)", "bonds_to_the_slab_Å": {"Al1–Ta(s)": [2.72], "Al1–Al(s)": [2.95, 2.95, 3.01, 3.01], "Cl2–Al(s)": [2.4], "Cl3–Al(s)": [2.4]}, "own_bonds_Å": {"Al1–Cl2": 2.34, "Al1–Cl3": 2.34, "Al1–I4": 2.59}, "bader_charge_e": -1.01, "bader_charges_e": {"Al1": 1.43, "Cl2": -0.87, "Cl3": -0.87, "I4": -0.69}, "work_function_eV": {"clean": 4.01, "with_it": 4.52}, "d_band_centre_of_the_bonded_atoms_when_clean_eV": 0.47, "largest_move_of_a_slab_atom_Å": 0.11, "wavenumbers_cm-1": "10 38 56 62 106 133 164 173 179 311 320 326", "poses_and_their_eV_above_it_on_the_structures_mesh": [["Al to 4 Al and 1 Ta; Cl to 1 Al (×2)", 0.0], ["Al to 4 Al and 1 Ta; Cl to 1 Al (×2); I to 1 Al", 0.0]], "structure_Å": "Al1 0.00 0.00 1.51; Cl2 1.25 -1.74 2.45; Cl3 1.23 1.76 2.45; I4 -2.10 -0.03 3.02; Ta(s) -0.02 0.00 -1.21; Al(s) -1.42 2.14 -0.06; Al(s) 1.39 -2.18 0.09; Al(s) 1.39 2.18 0.10; Al(s) -1.42 -2.15 -0.05"}, "run_times": ["a search for a fragment's poses with the learned potential PET-MAD (88 atoms): 472 s on 16 vCPUs (Intel Xeon).", "relaxations with a learned potential, and not DFT (88 atoms): 18 s on one shared H100.", "rev-vdW-DF2 relaxation of a slab, 5 runs (84 to 88 atoms): 35 to 337 s each on 16 vCPUs (AMD EPYC, Intel Xeon).", "rev-vdW-DF2 single point on a slab, with a search for lower electronic states, 4 runs (84 to 88 atoms): 18 to 240 s each on 16 vCPUs (AMD EPYC).", "r²SCAN+rVV10 single point on a slab, with a search for lower electronic states, 2 runs (84 to 88 atoms): 126 to 183 s each on 16 vCPUs (AMD EPYC).", "optB88-vdW single point on a slab, with a search for lower electronic states, 2 runs (84 to 88 atoms): 29 to 46 s each on 16 vCPUs (AMD EPYC).", "RPBE single point on a slab, with a search for lower electronic states, 2 runs (84 to 88 atoms): 28 to 43 s each on 16 vCPUs (AMD EPYC).", "rev-vdW-DF2 force constants of an adsorbate by finite differences in the DFT code (88 atoms): 876 s on 16 vCPUs (AMD EPYC)."]}